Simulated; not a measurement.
{"formula": "MnNi2P", "space_group": "Pnma", "property": "altermagnetism and spin splitting", "method": {"name": "r²SCAN", "program": "dft", "known_error": "Its classing of a given order agreed with a second analysis for all 137 antiferromagnets in our tests, so it is as sure as the calculated order and structure."}, "notes": ["In the calculated order, spins are opposed in half of the Mn–Mn pairs at 3.35 Å and in half at 3.46 Å. The real crystal's pattern can be another.", "The remaining notes are on the crystal's structure and ground state.", "A non-collinear magnetic order, of which none was calculated, may be lower.", "r²SCAN can give a metal moments that are too large, or that the real one lacks, and can choose the wrong order."], "caution": "The crystal's structure or ground state is in some doubt; see the notes after the results.", "structure": {"cell": {"a": 6.464, "b": 6.287, "c": 4.628}, "sites": [["Mn", "4c", 0.0327, 0.25, 0.1163], ["Ni", "8d", 0.1756, 0.0527, 0.6047], ["P", "4c", 0.3839, 0.25, 0.8794]], "relaxed_in": "r²SCAN", "starting_structure": "a calculated one from the Alexandria database"}, "values": {"is_altermagnet": false, "largest_spin_moment_within_a_sphere_μB": 3.72, "best_other_order_less_best_altermagnet_meV_per_magnetic_atom": -89}, "ground_state": {"method": "r²SCAN", "program": "dft", "energy_above_hull_meV_per_atom": 0, "magnetic_order": "antiferromagnetic"}, "notes_on_the_results": {"notes": ["It isn't an altermagnet, since a translation takes one spin's atoms to the other's, which makes the two spins' bands the same at every k-point. Of the orders that were searched, the best altermagnet lies 89 meV per Mn higher. That compares the best order of each sort on the structure and k-points of the search's rougher runs, and so leaves out what each gains by relaxing.", "The remaining notes are on the crystal's structure and ground state.", "In its magnetic order, a distortion shifts atoms by up to 0.02 Å, which is averaged out in the structure that is given."]}}